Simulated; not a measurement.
{"step": "HI* + O* → OH* + I*", "face": "Rh(111)", "about": "Part of a network of reactions for the thermal atomic layer deposition of Rh on itself. The slab was cut from the crystal at rev-vdW-DF2's lattice (a = 3.811 Å), and is 6.6 Å thick, with its lowest 50% of atoms held. In rev-vdW-DF2's tests of this slab with Cl, CO and an adatom, a finer k-mesh than the energies' moved an energy of adsorption by up to 0.01 eV (0.6%), a wider cell (where the site was the same) by 0.04 eV (2.1%), and more held layers by 0.06 eV (3.0%), where the percentages are of those energies' mean size. The clean slab has no moment in rev-vdW-DF2, but r²SCAN+rVV10 has a magnetic state that is 3 meV an atom lower, which isn't used.", "method": "Plane-wave PAW DFT in our DFT code. rev-vdW-DF2 made the structures and vibrations, from starts that learned potentials proposed, and r²SCAN+rVV10, optB88-vdW and RPBE are single points on those structures. optB88-vdW is close kin to rev-vdW-DF2, so their agreement shows little, and RPBE has no dispersion, so it binds large fragments too weakly. A star marks what is adsorbed. Each fragment is alone in its cell on a clean face, where a film that grows is crowded and rough. Energies are electronic, with no zero-point energy unless they say so. The slab is Rh64, with its lowest 32 atoms held, in a cell of 1.01 nm² by 22.5 Å, with a dipole correction. Its k-mesh is 2×2 shifted for structures and 3×3 shifted for energies, which are extrapolated from a Gaussian smearing of 0.2 eV. Each energy had a search for lower electronic states. rev-vdW-DF2's also tested for a magnet, and the other methods have spin only where it found one. Wavenumbers are with the slab held still, so by the reduced mass the stretch of a bond to one of its atoms is too low, by up to about half where that atom is much the lighter. Reactants and products are each at their lowest found, and apart, from runs that aren't among those timed here. Atoms count as bonded within 1.22 times the sum of their covalent radii plus 0.1 Å, and hollows of different stacking aren't told apart.", "search": "The learned potential PET-MAD began 18 scans and 40 guesses with the bonds half made, and refined the lowest, which it also tried at 24 other places. Another learned potential climbed from 32 copies of the lowest tops. DFT tried 2 of the lowest paths, and a lower one may exist. Moves between sites and conformers are taken to be faster than the step. One calculator jumped between all these structures, which is the likely cause of any warning on its trajectory's energy.", "known_errors": ["Against 15 barriers of small molecules on Ru, Rh, Ir and NiAl, derived from measurements (three are those of functionals that match molecular beams, one of them RPBE), the mean absolute error was 0.41 eV (46% of the mean size) in rev-vdW-DF2, 0.50 (55%) in r²SCAN+rVV10, 0.35 (39%) in optB88-vdW and 0.16 (18%) in RPBE. On average rev-vdW-DF2 put the 7 from the gas 0.56 eV (77%) too low, the 5 splittings on the surface 0.29 eV (31%) too low and the 3 recombinations 0.28 eV (22%) too high. In rev-vdW-DF2, 29 differences between them of over 0.2 eV (0.87 on average) were 58% off, and 86% had the right sign. So rev-vdW-DF2 missed our pass mark (0.2 eV and 25%, with differences under 50% off and 85% right in sign). RPBE met it. Trends between faces are barely tested. No measured case had a halogen, a precursor or a large ligand, or was on Mo or a silicide.", "A random 162 steps were searched again on PET-MAD alone, about three times as hard and from another seed. In rev-vdW-DF2 its top was over 0.1 eV lower (about 14% of a typical barrier) in 24, and that much higher in 11. Only 10 of the lower ones were converged saddles that lead to the products, and those were at most 0.5 eV lower.", "As a test of the program alone, VASP made r²SCAN+rVV10 single points on the same structures for 1099 steps of smaller fragments without spin. Its barriers differed from our DFT code's by a mean 0.004 eV (0.6% of their mean size), and by at most 0.03."], "outcome": "The top is a saddle that was converged on DFT's forces, with a negative curvature along its mode. DFT relaxations from its two sides gave the structures before and after it. Those could stop at 0.05 eV/Å, so either may be a shelf and no true minimum.", "top_above_the_reactants_eV": {"rev-vdW-DF2": -0.06, "r²SCAN+rVV10": -0.09, "optB88-vdW": -0.01, "RPBE": 0.11, "range": "0.20 eV, of values near zero (0.08 eV without RPBE)"}, "reaction_energy_eV": {"rev-vdW-DF2": -1.74, "r²SCAN+rVV10": -1.98, "optB88-vdW": -1.67, "RPBE": -1.54, "range": "0.44 eV, 25% of their mean size (0.31 eV without RPBE)", "signs": "agree"}, "rates": {"about": "By transition-state theory, at kT/h over the highest in free energy of the top and the two sides, with no tunnelling, diffusion or count of equivalent paths. Where two fragments meet, a constant is per site, and is to be multiplied by both coverages. The adsorbate's atoms vibrate harmonically on a rigid slab, with imaginary modes and those under 50 cm⁻¹ raised to that, which understates the entropy of what is loosely bound.", "°C": [200, 300, 400], "forward": {"rev-vdW-DF2_zero_point_change_to_the_top_eV": -0.03, "rev-vdW-DF2_prefactor_over_the_top_at_300_°C_per_s": "1.0e+12", "log10_rate_constant_per_s": {"rev-vdW-DF2": [13.0, 12.8, 12.7], "r²SCAN+rVV10": [13.0, 13.0, 12.9], "optB88-vdW": [12.4, 12.4, 12.3], "RPBE": [11.1, 11.3, 11.4], "range": [1.9, 1.7, 1.5], "range_without_RPBE": [0.6, 0.6, 0.6]}}, "backward": {"rev-vdW-DF2_zero_point_change_to_the_top_eV": -0.15, "rev-vdW-DF2_prefactor_over_the_top_at_300_°C_per_s": "6.0e+12", "log10_rate_constant_per_s": {"rev-vdW-DF2": [-3.6, -0.7, 1.3], "r²SCAN+rVV10": [-6.1, -2.6, -0.3], "optB88-vdW": [-3.4, -0.6, 1.4], "RPBE": [-3.3, -0.4, 1.6], "range": [2.8, 2.2, 1.9], "range_without_RPBE": [2.7, 2.0, 1.7]}}}, "in_rev-vdW-DF2": {"apart": {"HI*": "I to 1 Rh", "O*": "O to 3 Rh", "I*": "I to 3 Rh", "OH*": "O to 3 Rh"}, "along_the_path": {"before": {"eV_against_the_top_on_the_structures_mesh": -0.05, "parting_I1–H2_Å": 1.69, "forming_H2–O3_Å": 2.74, "bonded": "I to 3 Rh; O to 3 Rh"}, "top": {"eV_against_the_top_on_the_structures_mesh": 0.0, "parting_I1–H2_Å": 1.71, "forming_H2–O3_Å": 1.87, "bonded": "I to 2 Rh; O to 3 Rh"}, "after": {"eV_against_the_top_on_the_structures_mesh": -1.61, "parting_I1–H2_Å": 4.19, "forming_H2–O3_Å": 0.97, "bonded": "I to 3 Rh; O to 3 Rh"}}, "at_the_top": {"bonds_to_the_slab_Å": {"I1–Rh(s)": [2.68, 2.79], "O3–Rh(s)": [2.02, 2.03, 2.05]}, "own_bonds_Å": {"I1–H2": 1.71}, "bader_charge_e": -0.53, "bader_charges_e": {"I1": 0.2, "H2": 0.08, "O3": -0.81}, "work_function_eV": {"clean": 5.43, "with_it": 4.85}, "d_band_centre_of_the_bonded_atoms_when_clean_eV": -1.77, "largest_move_of_a_slab_atom_Å": 0.08, "wavenumbers_cm-1": "205i 42 93 102 322 327 405 485 1553", "structure_Å": "I1 0.00 0.00 2.41; H2 1.66 0.44 2.46; O3 3.16 0.44 1.35; Rh(s) 0.47 -1.16 0.04; Rh(s) -0.85 1.24 0.06; Rh(s) 3.21 -1.13 0.07; Rh(s) 1.89 1.26 0.00; Rh(s) 4.56 1.23 0.08"}}, "notes": ["In rev-vdW-DF2, r²SCAN+rVV10 the top lies below the reactants or the products, so the barrier is only the rise to the higher of those."], "notes_on_the_results": {"doubts": ["The minimum just before the top, with the reactants side by side, lies 0.11 eV below them apart, so the barrier from there is that much higher."]}, "run_times": ["a search for a fragment's poses with the learned potential PET-MAD (66 atoms): 242 s on 16 vCPUs (AMD EPYC).", "a search for a step's saddles with the learned potential PET-MAD (67 atoms): 1,393 s on 16 vCPUs (AMD EPYC).", "rev-vdW-DF2 search for a saddle and its ends in our DFT code, with the learned potential PET-MAD choosing the steps, 2 runs (67 atoms): 399 to 639 s each on 16 vCPUs (AMD EPYC).", "rev-vdW-DF2 relaxation of a slab in our DFT code (64 atoms): 27 s on 16 vCPUs (AMD EPYC).", "rev-vdW-DF2 single point on a slab in our DFT code, with a search for lower electronic states, 3 runs (64 to 67 atoms): 21 to 408 s each on 16 vCPUs (AMD EPYC).", "r²SCAN+rVV10 single point on a slab in our DFT code, with a search for lower electronic states, 2 runs (64 to 67 atoms): 103 to 225 s each on 16 vCPUs (AMD EPYC).", "optB88-vdW single point on a slab in our DFT code, with a search for lower electronic states, 2 runs (64 to 67 atoms): 43 to 71 s each on 16 vCPUs (AMD EPYC).", "RPBE single point on a slab in our DFT code, with a search for lower electronic states, 2 runs (64 to 67 atoms): 26 to 53 s each on 16 vCPUs (AMD EPYC).", "searches for saddles and their ends with a learned potential, and not DFT (67 atoms): 11 s on one shared H100.", "rev-vdW-DF2 force constants of an adsorbate by finite differences in our DFT code (67 atoms): 263 s on 16 vCPUs (AMD EPYC)."]}